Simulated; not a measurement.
{"formula": "Ti4CrCo3", "space_group": "P4/mmm", "property": "relaxed structure and formation energy", "method": {"name": "r²SCAN", "program": "dft", "known_error": "On magnetic metals in our tests, it missed measured formation enthalpies by 0.08 eV per atom and volumes by 2% on average. Its competing phases and elements may have used one too. Put on one zero, their energies agreed within 0.13 meV per atom in nine of ten, but about one magnetic run in fifty ended in another state."}, "notes": ["A learned potential took the relaxation's first steps, and DFT finished it. No distortion of lower symmetry was looked for, except any that an order of spins or orbitals brings, so the crystal may be unstable against one.", "The hull is built from a list of measured and predicted phases of these elements, in the same method. Most of those were relaxed by a learned potential and then loosely by DFT, which in a few left the potential's cell as it was.", "In our tests the cohesive energies of 22 transition metals missed by 0.4 eV per atom on average, and a compound carries its elements' errors in proportion.", "The states at the Fermi level are averaged over about 0.1 eV.", "A label such as Ti1 counts that element's sites, in the structure's order.", "Our list of phases has no other structure of this formula, so none was compared.", "r²SCAN puts the magnetic metals Cr, Fe and Co too low in energy beside many of their compounds, so one that has been made can seem unstable, most of all where that element is among its competing phases. In our tests, the formation energies of CoSb, Co₂P, Zr₂Co, HfCo₂, FeGe, FeSi and Cr₃Si lay about 0.1 to 0.2 eV per atom above measured ones, but those of Pt's alloys with Cr or Fe (CrPt₃, FePt, FePt₃ and Fe₃Pt) lay about as far below.", "r²SCAN can give a metal moments that are too large, or that the real one lacks, and can choose the wrong order."], "values": {"formation_energy_eV_per_atom": -0.288, "energy_above_hull_meV_per_atom": 18, "cohesive_energy_eV_per_atom": 4.84, "band_gap_eV": 0.0, "states_at_fermi_level_per_eV_per_atom": 0.55, "unenhanced_sommerfeld_coefficient_mJ_per_K2_per_mol_of_atoms": 1.29, "density_g_per_cm3": 6.43, "volume_Å3_per_atom": 13.56, "magnetic_order": "ferrimagnetic", "kind_of_order_is_decided_in_this_method": true, "net_moment_μB_per_formula_unit": 1.02, "dimensions_of_bonding": 3, "is_polar": false, "nearest_neighbours_Å": {"Ti–Co": 2.57, "Ti–Cr": 2.63}, "neighbours": {"Ti1": "4 Co at 2.61 Å, 4 Cr at 2.63 Å and 6 Ti (4 at 2.99, 1 at 3.00 and 1 at 3.14 Å)", "Ti2": "8 Co (4 at 2.57 and 4 at 2.59 Å) and 6 Ti (4 at 2.99 and 2 at 3.00 Å)", "Cr": "8 Ti at 2.63 Å and 4 Cr at 2.99 Å", "Co1": "8 Ti at 2.59 Å and 6 Co (2 at 2.96 and 4 at 2.99 Å)", "Co2": "8 Ti (4 at 2.57 and 4 at 2.61 Å) and 5 Co (1 at 2.96 and 4 at 2.99 Å)"}, "shortest_distances_of_other_pairs_Å": {"Cr–Co": 3.11}, "lowest_mixture_of_other_formulas": [{"formula": "TiCo", "space_group": "Pm-3m", "share_of_atoms": 0.75, "formation_energy_eV_per_atom": -0.408, "structure_is_from": "the Materials Project"}, {"formula": "Cr", "share_of_atoms": 0.125}, {"formula": "Ti", "share_of_atoms": 0.125}], "energy_above_that_mixture_meV_per_atom": 18}, "structure": {"cell": {"a": 2.991, "c": 12.133}, "sites": [["Ti", "2g", 0, 0, 0.1293], ["Ti", "2g", 0, 0, 0.3765], ["Cr", "1c", 0.5, 0.5, 0], ["Co", "1d", 0.5, 0.5, 0.5], ["Co", "2h", 0.5, 0.5, 0.2559]], "relaxed_in": "r²SCAN", "before_relaxation": {"source": "a calculated one from the Alexandria database", "space_group": "P4/mmm", "cell": {"a": 3.005, "c": 11.757}, "sites": [["Ti", "2g", 0, 0, 0.1243], ["Ti", "2g", 0, 0, 0.3754], ["Cr", "1c", 0.5, 0.5, 0], ["Co", "1d", 0.5, 0.5, 0.5], ["Co", "2h", 0.5, 0.5, 0.2588]]}}, "notes_on_the_results": {"notes": ["The formation energy is relative to ω-Ti (lower in r²SCAN than its usual form), antiferromagnetic bcc Cr and ferromagnetic fcc Co (lower in r²SCAN than its usual form).", "The relaxed crystal is itself among the listed phases, one from Alexandria."]}, "run_times": {"relaxation_and_ground_state": ["The learned potential PET-OMat, first guess at the structure, which DFT may not use (8 atoms): 11 s on 4 vCPUs (AMD EPYC).", "r²SCAN single point, 5 runs (spin-polarised): from 25 s (8 atoms, 98 k-points) to 61 s (8 atoms, 392 k-points, light settings) on 4 vCPUs (AMD EPYC), summing to 3.7 min.", "r²SCAN single point, 4 runs (16 atoms, 200 k-points, spin-polarised, light settings): 14 to 24 s each on 16 vCPUs (AMD EPYC), summing to 79 s.", "r²SCAN relaxation, 3 runs (spin-polarised): from 14 s (8 atoms, 392 k-points, 6 steps) to 38 s (16 atoms, 144 k-points, 8 steps) on 16 vCPUs (AMD EPYC), summing to 70 s.", "r²SCAN single point, 17 runs: from 11 s (8 atoms, 392 k-points, light settings) to 44 s (8 atoms, 864 k-points, spin-polarised) on 4 vCPUs (AMD EPYC), summing to 7.3 min.", "r²SCAN single point, 4 runs (spin-polarised): from 12 s (16 atoms, 196 k-points, light settings) to 48 s (32 atoms, 128 k-points, light settings) on 16 vCPUs (AMD EPYC), summing to 1.7 min.", "r²SCAN relaxation (16 atoms, 243 k-points, spin-polarised, 10 steps): 2.2 min on 16 vCPUs (AMD EPYC).", "r²SCAN single point with band energies (8 atoms, 864 k-points, bands at 207 k-points, spin-polarised): 15 s on 16 vCPUs (AMD EPYC).", "Together these used 2.5 vCPU-hours."]}}